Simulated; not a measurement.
{"formula": "ZnMn3O7·3H2O", "space_group": "R-3", "property": "lattice thermal conductivity", "of": {"temperature_K": 600}, "method": {"name": "the phonons' Boltzmann equation with three-phonon, four-phonon and isotope scattering but none by spins, and wave-like tunnelling between branches, on forces from r²SCAN+U+rVV10", "program": "The DFT code, phono3py 4.13 and FourPhonon 1.3, with our own scripts for the force constants", "known_error": "In our tests near 300 K, some in PBEsol, crystals that were too anharmonic for this method or had imaginary modes came out at 0.3 to 4 times the measured value."}, "notes": ["The forces are those of the ferromagnetic state that was calculated, at 0 K. Heat that the spins carry is left out, and so is their scattering of phonons. That scattering would lower the lattice's part, above all where the spins are disordered. In our test at 300 K, MnF₂, MnO and MnTe, and NiO and Fe₂O₃ with a U, came out at 0.7 to 1.4 times their measured conductivities, but Cr₂O₃ at 3.4 times.", "An element's sites are numbered in the order in which the structure lists them.", "Wavevectors q are in the reciprocal axes of the conventional cell.", "The remaining notes are on the crystal's structure and ground state.", "In our tests on oxides, the gap in r²SCAN with a U missed measured ones by 0.5 eV on average, and was about as often too wide as too narrow.", "r²SCAN+U+rVV10 can choose the wrong magnetic order, or give one to a crystal that really has none."], "caution": "Some of these results are doubtful; see the notes after them.", "structure": {"cell": {"a": 7.527, "c": 20.405}, "sites": [["Zn", "6c", 0, 0, 0.1015], ["Mn", "18f", 0.0514, 0.2435, 0.666], ["O", "6c", 0, 0, 0.2871], ["O", "18f", 0.0445, 0.2389, 0.3812], ["O", "18f", 0.0544, 0.2595, 0.9488], ["O", "18f", 0.0647, 0.2493, 0.1649], ["H", "18f", 0.0221, 0.7121, 0.5215], ["H", "18f", 0.0032, 0.7739, 0.7925]], "relaxed_in": "r²SCAN+U+rVV10 (U = 1.7 eV on Mn)", "starting_structure": "a measured one from the Crystallography Open Database"}, "values": {"conductivity_W_per_m_K": null}, "ground_state": {"method": "r²SCAN+U+rVV10", "program": "dft", "energy_above_hull_meV_per_atom": 0, "magnetic_order": "ferromagnetic", "kind_of_order_is_decided_in_this_method": false}, "notes_on_the_results": {"notes": ["The conductivity isn't settled, since at 600 K the calculated widths of its phonons are on average 91.3% of their frequencies, counting none as over 100%, and we trust this perturbation theory only up to 8%. Without four-phonon scattering, whose calculated rates are unsure once they are so high, the mean width would be 25.4%. The fitted force constants give no imaginary phonon.", "Much of the heat would pass by tunnelling between modes, which this method overestimates in a crystal of weakly bound layers, chains or molecules. The solution itself came to 1.33 W/(m K), as a mean over directions. That and the figures below may be far off, and count as no values. In our tests, crystals that were too anharmonic mostly came out at 0.4 to 0.9 times their measured conductivities, but CuI at 4 times. The force constants were fitted to the forces in 48 randomly displaced supercells, with Born charges found by perturbation theory with PBEsol+U, on the crystal as relaxed in that, with a U of 3.9 eV on Mn.", "By direction, the solution came to 1.00 W/(m K) in the plane of a and b, and 1.99 along c. The lowest isn't settled, since much of it is tunnelling between modes, which this method overestimates across weakly bound layers or chains.", "The heat capacity is 3.90 MJ/(m³ K). In displacements as large as classical thermal motion's, the cubic forces are 22% of the harmonic ones. The strongest bonds set that figure, which says little of a loosely held atom. Over all the modes, most of which carry little heat, the phonons' widths are on average 91.3% of their frequencies, and would be 25.4% without four-phonon scattering. Four-phonon collisions make 94% of the scattering of those that carry the heat.", "Half of the heat is carried by phonons below 226 cm⁻¹, and nine tenths below 633, in a spectrum that reaches 3591 and whose widest gap runs from 1610 to 3481. Half is carried by free paths of over 0.02 nm, in modes that hold 2.3% of the heat capacity. Half is carried by phonons that are faster than 2.0 km/s, and half by those that live longer than 0.01 ps. These medians follow whichever modes still carry the heat, so more scattering can raise them.", "By frequency, in steps of 100 cm⁻¹ from zero, the shares of the heat are 41, 5, 10, 1, 12, 16 and 11%, with 4% above 700. By branch, counted from the lowest at each wavevector, the first 6 carry 11, 19, 10, 1, 0 and 0%, and the other 114 together 58%.", "These are the 8 modes with the largest shares of the heat on this mesh of 225 wavevectors, each with its number of equivalent wavevectors, its frequency, speed and lifetime, and their joint share: branch 2 at q = (0, 1/5, 1/3), ×6, 51 cm⁻¹, 4.3 km/s, 0.04 ps, 5.4%; branch 2 at q = (1/5, 0, 0), ×6, 47 cm⁻¹, 4.3 km/s, 0.02 ps, 3.7%; branch 3 at q = (1/5, 0, 1/3), ×6, 81 cm⁻¹, 6.5 km/s, 0.01 ps, 3.5%; branch 1 at q = (0, 0, 1/3), ×2, 14 cm⁻¹, 2.5 km/s, 0.31 ps, 3.3%; branch 2 at q = (0, 0, 1/3), ×2, 14 cm⁻¹, 2.5 km/s, 0.31 ps, 3.3%; branch 3 at q = (0, 1/5, 1/3), ×6, 77 cm⁻¹, 5.9 km/s, 0.01 ps, 3.0%; branch 1 at q = (1/5, 0, 0), ×6, 26 cm⁻¹, 2.7 km/s, 0.03 ps, 2.4%; branch 1 at q = (0, 1/5, 1/3), ×6, 35 cm⁻¹, 3.0 km/s, 0.03 ps, 1.8%. The modes nearest Γ also stand for the longer waves that the mesh misses, so their shares, and those of the lowest frequencies, depend on the mesh. The four-phonon rates are sampled at random, so the lifetime and share of a mode that is scattered mostly that way can be far off.", "It would be 21% higher without four-phonon scattering, the same with one isotope of each element, and the same by relaxation times. Tunnelling between modes gives 99% of it, or 1.3 W/(m K), which is left out of the shares of the heat above. In grains of 100 nm, whose walls scatter every phonon, it is 1.33 W/(m K), or 100% as much. That includes 1.3 W/(m K) of tunnelling, which was calculated again with the walls' scattering added to the modes' widths. Of the heat in those grains, tunnelling aside, half is carried below 226 cm⁻¹ and nine tenths below 633, and the lowest three branches carry 40%. Tunnelling isn't calculated again for the mean values without four-phonon scattering and with one isotope of each element, but is held at 1.3 W/(m K).", "By the fitted force constants, the lowest optical mode at Γ is 117 cm⁻¹, moving the atoms mostly perpendicular to c, with 58% of its kinetic energy on O (49% on O4), 17% on Mn, 13% on Zn and 12% on H; and the lowest mode of the waves that double the cell, at q = (0, 0, 3/2), is 46 cm⁻¹, moving the atoms mostly perpendicular to c, with 53% of its kinetic energy on Mn, 34% on O (15% on O2 and 14% on O3) and 12% on Zn. A mode can be low because its atoms are heavy, so these shares needn't show which atom is held most loosely.", "At 600 K its phonons are strongly damped. Heat then also shifts their frequencies, which is left out, and can change the value by a third or more. The widths and the four-phonon share may be too high, and the conductivity too low, since the crystal has stiff bonds, with phonons up to 3591 cm⁻¹, and where such bonds swing, as in a molecular ion, this method can overstate four-phonon scattering. Hydrogen's zero-point motion is large, and its effect on the force constants is left out. In our test, r²SCAN gave LiH 1.5 times its measured conductivity, and NaH 3 times a pressed pellet's.", "A separate calculation of its harmonic spectrum, by frozen waves, found no imaginary mode at its own wavevectors.", "The remaining notes are on the crystal's structure and ground state.", "The magnetic order is undecided, since the lowest states are too close to rank with confidence.", "The gap depends on the order: in r²SCAN+U+rVV10 and on the same k-points, another state, with opposed spins and no net moment, has a gap that is 0.07 eV wider."]}, "run_times": {"this_property": ["Drawing of randomly displaced supercells: 4 s on 4 vCPUs (Intel Xeon).", "r²SCAN+U+rVV10 single point, 52 runs (spin-polarised): from 13 s (120 atoms, 4 k-points) to 92 s (200 atoms, 4 k-points) on 16 vCPUs, summing to 32 min.", "PBEsol+U single point (40 atoms, 3×3×3 k-mesh, spin-polarised): 17 s on 4 vCPUs (Intel Xeon).", "PBEsol+U relaxation, 2 runs (40 atoms, spin-polarised): 17 s (3×3×3 k-mesh, 10 steps) and 20 s (5×5×5 k-mesh, 2 steps) on 16 vCPUs (AMD EPYC).", "PBEsol+U single point with band energies, 3 runs (40 atoms, 5×5×5 k-mesh, spin-polarised): from 12 s (bands at 15 k-points) to 21 s (bands at 66 k-points) on 16 vCPUs (AMD EPYC), summing to 52 s.", "PBEsol+U DFPT permittivity and Born charges with their ground state (40 atoms, 4×4×4 k-mesh, further k-points of its own for the field's response, spin-polarised): 95 s on 16 vCPUs (AMD EPYC).", "phono3py and FourPhonon, phonon Boltzmann transport with three-phonon scattering and randomly sampled four-phonon processes, after a fit of force constants to given forces (40 atoms, 225 three-phonon q-points): 13 min on 16 vCPUs (AMD EPYC).", "Together these used 13 vCPU-hours."]}}